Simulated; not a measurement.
{"material": "amorphous SiO₂/largely crystalline HfO₂ with an oxide layer of 75% Mg and 25% Zr", "family": "dipole layers between amorphous silica and largely crystalline hafnia", "design": {"dopant": "Zr", "codopant": "Mg", "share": 75}, "added_cations_1e14_per_cm2": {"Mg": 5.44, "Zr": 1.81}, "method": "Learned potentials made this structure. NEP89 quenched the two films, and PET-MAD relaxed them, and then, with every mass set to 25 u, melted the middle of the stack at 5000 K, held it at 3200 K for 4.5 ps, cooled it to 1400 K in 9 ps and then to 100 K, and relaxed it. r²SCAN at 500 eV (PAW, Γ point, dipole correction) then relaxed it for up to 12 steps, towards 0.12 eV/Å. Atoms tagged 0 stayed where the potentials put them, and those tagged 2 moved as one body. The undoped stacks' and crystalline oxides' values were calculated beforehand in the DFT code, with the same PAW files. A threshold shift is the vacuum step of a blank, which is the same stack with a layer of HfO₂, less this stack's.", "check_against_measurements": "This method missed its check: for six elements, differences between mean shifts were 0.32 V off, where 0.25 was allowed and predicting no change gives 0.44. That supports a large change's direction, and not its size. The other quantities are unchecked. No measured shift was compared for Zr.", "limits": "There is no silicon channel, gate metal or fixed charge, and the layer was put at the interface by hand. The potentials have no explicit long-range electrostatics. PET-MAD's energies favour large dipoles more than r²SCAN's do, so it probably exaggerates differences between layers. The slab's free faces can set its gap. The melt's height is fixed by an assumed volume for each oxide, which the added thickness mostly repeats.", "note": "This is one small glass. Its step scatters from glass to glass by 0.6 to 1.2 V, depending on the layer, so only the mean of many is a prediction. A state's shares are as the DFT code divides it among the atoms, and another division would give other shares.", "zero_of_the_shifts": "The blank only adds HfO₂ to HfO₂, which should shift nothing, yet its vacuum step lies 0.26 ± 0.05 V from that of the stack with no layer, for an unknown cause. So the zero of these shifts is unsure by about that much, and those from the blank were mostly more negative than the measured ones. This layer's mean shift is negative from the blank and positive from the stack with no layer, so the calculation doesn't show which way it moves a threshold.", "threshold_shift_of_all_cells_V": {"mean": -0.155, "standard_error": 0.074, "cells": 128, "mean_from_the_stack_with_no_layer": 0.11}, "r2SCAN": {"vacuum_step_hafnia_less_silica_eV": -0.094, "slab_gap_eV": 4.154, "highest_filled_state_shares": {"O": 0.95, "Si": 0.0, "Hf": 0.05, "Zr": 0.0, "Mg": 0.0}, "lowest_empty_state_shares": {"O": 0.66, "Si": 0.18, "Hf": 0.09, "Zr": 0.02, "Mg": 0.05}, "threshold_shift_V": -1.499, "largest_force_left_eV_per_angstrom": 0.109, "dopants": {"Mg": {"effective_coordination_number": 4.2, "oxygen_bond_angstrom": 2.018, "share_of_its_oxygens_on_Si": 0.45, "share_of_its_oxygens_on_Hf": 0.59}, "Zr": {"effective_coordination_number": 5.51, "oxygen_bond_angstrom": 2.13, "share_of_its_oxygens_on_Si": 0.09, "share_of_its_oxygens_on_Hf": 0.82}}, "Si_O_Si_bridges": 44, "oxygens_on_one_Si": 8, "O_O_bonds": 0}, "structure_from_the_learned_potentials": {"cell_angstrom": [10.5, 10.5, 28.0], "elements": "O O O Si O O Si O O Si Si Si O O Si Si O Si O Si O Si Si Si O O Si O Si O O O Si Si O O Si O O Si O O Si O O O O O O O O O O Si O Si Si O O Si O O O O O O O O Si O O O O O O O Hf Hf Hf Hf Hf Hf O Hf O Hf O O O O Hf O Hf O O O Hf O O Hf O O O O O O Hf Hf O O O O Hf Hf O O O O O O O O O O Hf O O O O O Hf Hf Hf Hf O Hf O Hf O O O O O Hf O O Zr O O Mg Mg Mg O Mg O O Mg Zr Mg O O O", "tags": "100100001000001110111101111100100010100001000010111100110001100001110101211222212111111212221122221122111111212121212111212221212211222212121221111111111111111111", "positions_angstrom": [[2.093, 9.898, 12.811], [1.394, 6.51, 7.343], [8.62, 4.161, 5.085], [0.786, 6.314, 10.87], [8.257, 10.079, 8.625], [5.277, 7.773, 5.557], [3.845, 8.242, 6.125], [9.301, 0.424, 6.523], [4.741, 8.29, 10.09], [4.896, 7.31, 8.836], [1.675, 0.043, 8.711], [8.517, 4.153, 8.213], [9.757, 8.275, 7.257], [2.667, 0.768, 7.674], [7.339, 0.548, 9.661], [7.705, 2.066, 12.03], [6.682, 2.027, 9.221], [6.628, 7.547, 6.411], [4.503, 5.847, 9.501], [2.152, 0.69, 11.852], [4.236, 2.377, 9.946], [7.51, 7.219, 12.723], [4.367, 3.67, 6.128], [5.61, 9.022, 11.259], [8.22, 0.937, 10.985], [10.14, 5.274, 11.399], [8.567, 4.929, 11.117], [1.07, 7.253, 12.212], [2.022, 5.938, 5.96], [6.277, 7.185, 7.978], [6.078, 10.313, 10.374], [3.202, 4.806, 5.993], [3.911, 0.792, 6.663], [8.727, 9.536, 7.174], [4.246, 4.168, 11.737], [3.847, 7.892, 7.729], [10.486, 7.388, 13.496], [3.892, 2.138, 5.705], [4.679, 3.568, 7.717], [0.535, 7.675, 8.063], [0.061, 2.708, 6.254], [8.594, 3.381, 11.552], [7.195, 4.681, 5.756], [7.486, 8.92, 6.343], [1.434, 8.998, 8.307], [0.747, 5.16, 5.243], [9.059, 7.648, 12.805], [3.81, 9.864, 5.882], [0.216, 7.098, 9.578], [0.948, 1.627, 12.328], [4.824, 9.176, 12.655], [4.006, 2.375, 16.252], [7.202, 4.192, 7.293], [10.064, 4.243, 5.905], [7.532, 5.703, 12.057], [3.726, 5.534, 10.9], [5.148, 2.332, 8.646], [7.341, 6.294, 5.694], [0.371, 0.977, 8.51], [4.563, 2.557, 11.517], [2.15, 0.213, 10.264], [2.702, 7.331, 5.371], [9.688, 4.899, 7.356], [8.979, 2.593, 8.33], [5.714, 4.137, 5.278], [2.124, 5.464, 10.557], [6.1, 2.338, 12.044], [8.232, 4.985, 9.555], [9.943, 1.676, 7.378], [6.944, 8.154, 11.541], [5.21, 1.019, 7.659], [3.966, 6.573, 12.075], [10.036, 0.903, 22.915], [3.473, 7.316, 14.585], [9.889, 0.575, 15.512], [1.286, 3.296, 20.899], [3.039, 4.714, 21.38], [1.286, 2.051, 22.487], [8.292, 7.296, 22.49], [10.399, 7.463, 16.234], [6.538, 4.715, 21.379], [5.792, 3.179, 16.028], [1.542, 6.676, 16.965], [8.305, 8.338, 18.773], [7.718, 4.21, 16.742], [8.884, 2.206, 15.455], [8.472, 7.031, 16.408], [8.298, 8.545, 20.907], [5.154, 7.507, 16.415], [1.288, 5.824, 21.1], [10.039, 9.96, 21.393], [1.29, 8.546, 20.907], [1.424, 3.288, 18.801], [10.108, 7.409, 18.442], [10.042, 8.592, 22.869], [3.038, 8.594, 22.863], [8.288, 2.049, 22.485], [3.036, 3.346, 22.855], [6.566, 9.743, 19.255], [8.142, 3.498, 18.633], [10.037, 3.345, 22.86], [4.787, 0.576, 21.096], [9.969, 9.82, 19.347], [3.365, 2.122, 18.789], [6.939, 1.614, 15.626], [5.98, 4.779, 14.8], [5.003, 8.509, 18.482], [3.086, 0.709, 17.407], [4.789, 5.828, 21.092], [4.829, 10.114, 17.188], [6.535, 3.345, 22.851], [2.95, 9.73, 19.079], [3.036, 9.962, 21.389], [2.083, 3.069, 15.36], [3.042, 6.151, 22.908], [6.562, 4.55, 19.342], [8.29, 0.572, 21.101], [8.88, 1.907, 17.587], [1.021, 9.242, 17.101], [2.126, 0.988, 15.585], [3.037, 0.906, 22.911], [6.668, 7.271, 14.095], [1.285, 0.574, 21.102], [4.785, 3.302, 20.896], [6.537, 9.963, 21.388], [1.099, 1.435, 18.093], [6.539, 6.152, 22.907], [6.191, 2.383, 18.06], [8.293, 3.296, 20.899], [8.29, 5.825, 21.096], [10.099, 0.2, 17.565], [4.729, 3.642, 18.846], [4.786, 2.051, 22.481], [4.791, 7.298, 22.486], [10.038, 6.15, 22.912], [10.039, 4.711, 21.384], [8.316, 9.664, 17.292], [1.289, 7.297, 22.491], [0.11, 3.154, 14.695], [6.54, 8.594, 22.86], [3.402, 7.254, 18.402], [4.789, 8.55, 20.904], [6.535, 0.905, 22.909], [1.589, 8.131, 18.736], [2.96, 4.59, 19.319], [6.657, 7.225, 18.394], [3.366, 6.21, 16.317], [0.308, 8.626, 14.498], [3.533, 1.568, 12.233], [10.216, 2.927, 12.799], [2.995, 8.157, 12.794], [5.125, 8.41, 14.574], [10.026, 4.142, 19.139], [6.717, 0.49, 17.504], [4.924, 4.88, 17.186], [3.149, 4.658, 14.784], [4.512, 5.44, 13.607], [6.742, 6.17, 16.325], [0.958, 10.471, 14.387], [8.454, 1.94, 13.443], [10.495, 6.208, 14.575], [1.703, 3.991, 16.978]]}, "structure_after_r2SCAN": {"cell_angstrom": [10.5, 10.5, 28.0], "elements": "O O O Si O O Si O O Si Si Si O O Si Si O Si O Si O Si Si Si O O Si O Si O O O Si Si O O Si O O Si O O Si O O O O O O O O O O Si O Si Si O O Si O O O O O O O O Si O O O O O O O Hf Hf Hf Hf Hf Hf O Hf O Hf O O O O Hf O Hf O O O Hf O O Hf O O O O O O Hf Hf O O O O Hf Hf O O O O O O O O O O Hf O O O O O Hf Hf Hf Hf O Hf O Hf O O O O O Hf O O Zr O O Mg Mg Mg O Mg O O Mg Zr Mg O O O", "tags": "100100001000001110111101111100100010100001000010111100110001100001110101211222212111111212221122221122111111212121212111212221212211222212121221111111111111111111", "positions_angstrom": [[2.129, 9.906, 12.723], [1.394, 6.51, 7.343], [8.62, 4.161, 5.085], [0.815, 6.27, 10.816], [8.257, 10.079, 8.625], [5.277, 7.773, 5.557], [3.845, 8.242, 6.125], [9.301, 0.424, 6.523], [4.734, 8.316, 10.056], [4.896, 7.31, 8.836], [1.675, 0.043, 8.711], [8.517, 4.153, 8.213], [9.757, 8.275, 7.257], [2.667, 0.768, 7.674], [7.331, 0.56, 9.631], [7.735, 2.077, 11.964], [6.692, 2.052, 9.191], [6.628, 7.547, 6.411], [4.511, 5.839, 9.448], [2.204, 0.706, 11.791], [4.238, 2.352, 9.937], [7.558, 7.294, 12.623], [4.367, 3.67, 6.128], [5.617, 9.056, 11.206], [8.231, 0.93, 10.934], [10.161, 5.236, 11.343], [8.569, 4.96, 11.068], [1.121, 7.239, 12.111], [2.022, 5.938, 5.96], [6.277, 7.185, 7.978], [6.047, 10.354, 10.314], [3.202, 4.806, 5.993], [3.911, 0.792, 6.663], [8.727, 9.536, 7.174], [4.297, 4.173, 11.664], [3.847, 7.892, 7.729], [10.512, 7.4, 13.363], [3.892, 2.138, 5.705], [4.679, 3.568, 7.717], [0.535, 7.675, 8.063], [0.061, 2.708, 6.254], [8.561, 3.398, 11.418], [7.195, 4.681, 5.756], [7.486, 8.92, 6.343], [1.434, 8.998, 8.307], [0.747, 5.16, 5.243], [9.118, 7.706, 12.622], [3.81, 9.864, 5.882], [0.212, 7.067, 9.547], [0.992, 1.668, 12.153], [4.854, 9.212, 12.603], [4.126, 2.371, 15.999], [7.202, 4.192, 7.293], [10.064, 4.243, 5.905], [7.558, 5.757, 12.004], [3.73, 5.512, 10.84], [5.148, 2.332, 8.646], [7.341, 6.294, 5.694], [0.371, 0.977, 8.51], [4.593, 2.559, 11.5], [2.227, 0.206, 10.219], [2.702, 7.331, 5.371], [9.688, 4.899, 7.356], [8.979, 2.593, 8.33], [5.714, 4.137, 5.278], [2.133, 5.401, 10.479], [6.126, 2.333, 12.02], [8.226, 5.045, 9.509], [9.943, 1.676, 7.378], [6.968, 8.202, 11.428], [5.21, 1.019, 7.659], [3.968, 6.596, 11.964], [10.139, 0.921, 22.683], [3.562, 7.328, 14.484], [9.97, 0.623, 15.326], [1.39, 3.314, 20.667], [3.142, 4.731, 21.148], [1.39, 2.069, 22.255], [8.396, 7.313, 22.258], [10.479, 7.454, 16.098], [6.642, 4.732, 21.147], [5.9, 3.199, 15.809], [1.618, 6.656, 16.801], [8.393, 8.37, 18.553], [7.844, 4.236, 16.533], [9.002, 2.281, 15.317], [8.533, 7.1, 16.282], [8.401, 8.563, 20.675], [5.228, 7.485, 16.302], [1.391, 5.842, 20.868], [10.142, 9.978, 21.161], [1.393, 8.563, 20.674], [1.535, 3.294, 18.584], [10.197, 7.421, 18.269], [10.146, 8.61, 22.637], [3.141, 8.612, 22.631], [8.391, 2.066, 22.253], [3.139, 3.364, 22.623], [6.642, 9.773, 19.017], [8.256, 3.532, 18.434], [10.14, 3.362, 22.628], [4.89, 0.593, 20.864], [10.069, 9.83, 19.121], [3.482, 2.134, 18.545], [7.063, 1.654, 15.42], [6.096, 4.839, 14.618], [5.088, 8.518, 18.284], [3.196, 0.725, 17.183], [4.893, 5.846, 20.86], [4.919, 10.087, 16.897], [6.639, 3.363, 22.619], [3.059, 9.744, 18.837], [3.139, 9.98, 21.157], [2.201, 3.079, 15.132], [3.146, 6.169, 22.676], [6.668, 4.573, 19.111], [8.393, 0.59, 20.868], [9.019, 1.952, 17.407], [1.08, 9.225, 16.881], [2.202, 1.006, 15.396], [3.141, 0.923, 22.679], [6.738, 7.382, 13.998], [1.389, 0.591, 20.87], [4.888, 3.319, 20.664], [6.641, 9.98, 21.156], [1.214, 1.438, 17.895], [6.643, 6.169, 22.675], [6.302, 2.402, 17.83], [8.397, 3.314, 20.666], [8.394, 5.842, 20.864], [10.201, 0.227, 17.356], [4.844, 3.647, 18.634], [4.89, 2.069, 22.249], [4.894, 7.316, 22.254], [10.142, 6.168, 22.68], [10.143, 4.729, 21.152], [8.404, 9.715, 17.087], [1.393, 7.314, 22.259], [0.212, 3.198, 14.509], [6.644, 8.611, 22.628], [3.484, 7.26, 18.234], [4.892, 8.568, 20.672], [6.639, 0.923, 22.677], [1.675, 8.146, 18.544], [3.068, 4.595, 19.083], [6.744, 7.243, 18.244], [3.447, 6.183, 16.203], [0.366, 8.621, 14.354], [3.568, 1.584, 12.234], [10.272, 2.974, 12.631], [3.042, 8.175, 12.741], [5.182, 8.505, 14.552], [10.141, 4.176, 18.911], [6.791, 0.497, 17.26], [5.029, 4.877, 16.983], [3.26, 4.676, 14.599], [4.612, 5.557, 13.512], [6.836, 6.193, 16.178], [1.004, 10.456, 14.278], [8.562, 1.978, 13.319], [10.474, 6.201, 14.414], [1.85, 3.981, 16.758]]}, "run_times": ["melt and quench of 2 cells with the learned potential PET-MAD, 64 runs (162 atoms): 2,016 to 4,498 s each on 4 vCPUs (AMD EPYC, Intel Xeon).", "r²SCAN relaxation, 128 runs (162 atoms): 100 to 1,011 s each on 16 vCPUs (AMD EPYC, Intel Xeon).", "HSE06 single point, 4 runs (162 atoms): 415 to 846 s each on 16 vCPUs (AMD EPYC, Intel Xeon)."]}